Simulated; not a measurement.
{"material": "amorphous SiO₂/largely crystalline HfO₂ with an oxide layer of C, at 10.9×10¹⁴ cations/cm²", "family": "thinner and thicker dipole layers between amorphous silica and largely crystalline hafnia", "design": {"dopant": "C", "codopant": null, "share": 50, "cations": 12}, "added_cations_1e14_per_cm2": {"C": 10.88}, "method": "Learned potentials made this structure. NEP89 quenched the two films, and PET-MAD relaxed them, and then, with every mass set to 25 u, melted the middle of the stack at 5000 K, held it at 3200 K for 4.5 ps, cooled it to 1400 K in 9 ps and then to 100 K, and relaxed it. r²SCAN at 500 eV (PAW, Γ point, dipole correction) then relaxed it for up to 12 steps, towards 0.12 eV/Å. Atoms tagged 0 stayed where the potentials put them, and those tagged 2 moved as one body. The undoped stacks' and crystalline oxides' values were calculated beforehand in the DFT code, with the same PAW files. A threshold shift is the vacuum step of a blank, which is the same stack with a layer of HfO₂, less this stack's. In trials with C alone, at eight cations a cell, no chain of bonds joined the silica to the hafnia in 12 of 16 cells. The shift of such a cell is that of two separate faces with the oxide between them, and not of a bonded gate stack. About half of the carbon was free CO₂. The blank's layer has as many cations as this one. What HSE06 adds to the blank is taken from a blank with eight. No cell was tested for whether bonds still join the silica to the hafnia.", "check_against_measurements": "At this dose the method failed its check. With La, Al and Y, mean shifts from the blank were 0.37 V off, where predicting no shift gives 0.29, though the three came out in the measured order. From the stack with no layer, which wasn't the check's zero, they were 0.20 V off. The measured values were interpolated or scaled from other doses, and the other elements and quantities are unchecked at this one. No measured shift was compared for C.", "limits": "There is no silicon channel, gate metal or fixed charge, and the layer was put at the interface by hand. The potentials have no explicit long-range electrostatics. PET-MAD's energies favour large dipoles more than r²SCAN's do, so it probably exaggerates differences between layers. The slab's free faces can set its gap. The melt's height is fixed by an assumed volume for each oxide, which the added thickness mostly repeats.", "note": "This is one small glass. Its step scatters from glass to glass by 0.6 to 1.2 V, depending on the layer, so only the mean of many is a prediction. A state's shares are as the DFT code divides it among the atoms, and another division would give other shares.", "zero_of_the_shifts": "The blank only adds HfO₂ to HfO₂, which should shift nothing, yet its vacuum step lies 0.41 ± 0.05 V from that of the stack with no layer, for an unknown cause. So the zero of these shifts is unsure by about that much, and those from the blank were mostly more negative than the measured ones.", "left_out_of_the_mean_because": "the gap was under 0.2 eV", "r2SCAN": {"vacuum_step_hafnia_less_silica_eV": -1.7, "slab_gap_eV": 0.006, "highest_filled_state_shares": {"Si": 0.0, "O": 0.96, "Hf": 0.0, "C": 0.04}, "lowest_empty_state_shares": {"Si": 0.0, "O": 0.98, "Hf": 0.0, "C": 0.01}, "threshold_shift_V": 0.438, "largest_force_left_eV_per_angstrom": 3.862, "dopants": {"C": {"effective_coordination_number": 1.9, "oxygen_bond_angstrom": 1.181, "share_of_its_oxygens_on_Si": 0.0, "share_of_its_oxygens_on_Hf": 0.22}}, "Si_O_Si_bridges": 48, "oxygens_on_one_Si": 0, "O_O_bonds": 1}, "structure_from_the_learned_potentials": {"cell_angstrom": [10.5, 10.5, 32.0], "elements": "Si Si O O Si O Si O Si Si O O O O O O Si O O Si O O Si O O O O O Si O O O O Si O O Si Si O O Si O Si Si O O Si Si O O O O O O Si O O O O O O O Si O O Si O Si Si O O Si O O O Hf Hf O Hf Hf O Hf Hf O O O O O O Hf O O O O O O O O O Hf Hf O O O Hf Hf O O O Hf O O O O Hf O Hf O O Hf Hf O Hf Hf Hf Hf O O O O O Hf O Hf O O O O O Hf O O O Hf O C O O O O O C O O C O C C O O O O O C O O C C O O C O C O C O O O O C", "tags": "101011110001111000100001101100000001100111100011101010011100011000010001112212221112122122111221222121121112122221211122121121211122221121211122111111111111111111111111111111111111", "positions_angstrom": [[0.815, 4.044, 11.743], [3.743, 7.962, 6.051], [9.58, 7.865, 12.585], [6.683, 7.696, 7.946], [9.245, 6.442, 11.827], [1.211, 7.814, 9.383], [6.243, 9.616, 11.923], [2.715, 5.628, 9.106], [7.82, 4.75, 7.104], [2.595, 2.684, 7.38], [5.491, 1.182, 6.217], [2.533, 0.806, 12.446], [4.992, 5.472, 12.407], [5.19, 0.187, 12.632], [6.039, 9.836, 10.309], [7.615, 5.301, 8.622], [2.109, 6.927, 8.36], [10.08, 1.79, 8.217], [6.082, 6.714, 10.336], [6.416, 6.373, 8.83], [4.412, 10.348, 8.179], [3.906, 3.559, 7.699], [4.159, 0.345, 6.643], [7.827, 9.876, 12.265], [5.9, 8.084, 12.445], [9.396, 4.462, 6.94], [4.308, 2.799, 12.511], [4.246, 1.198, 10.428], [6.806, 7.455, 6.334], [1.114, 6.364, 7.228], [6.284, 1.548, 8.714], [2.072, 2.208, 8.816], [2.573, 7.153, 5.199], [4.028, 4.717, 8.82], [5.128, 5.672, 8.167], [0.407, 3.626, 10.204], [10.09, 8.034, 9.472], [6.64, 1.864, 7.148], [7.368, 5.939, 6.078], [2.389, 4.538, 11.925], [0.945, 1.106, 12.137], [10.291, 5.238, 12.224], [9.379, 9.399, 12.018], [9.496, 8.738, 6.406], [3.752, 9.564, 5.751], [1.523, 3.654, 6.707], [4.063, 1.243, 12.033], [0.592, 2.189, 9.426], [4.444, 4.116, 10.255], [0.493, 5.216, 5.011], [7.697, 6.045, 12.246], [6.892, 3.44, 6.871], [0.635, 2.652, 12.612], [9.544, 8.254, 7.967], [1.056, 6.641, 5.636], [9.413, 6.746, 10.229], [9.689, 9.295, 10.416], [0.631, 1.048, 10.553], [3.296, 7.754, 7.615], [2.926, 1.389, 6.49], [8.011, 1.134, 6.751], [10.436, 10.449, 12.725], [4.013, 4.257, 11.811], [10.473, 7.84, 5.454], [5.292, 7.533, 5.718], [9.605, 1.288, 6.723], [10.063, 10.273, 6.341], [5.271, 0.467, 9.41], [0.107, 3.94, 6.003], [7.954, 8.522, 5.864], [10.096, 2.412, 5.614], [6.162, 6.545, 11.927], [3.18, 2.28, 23.164], [0.521, 9.296, 23.289], [1.911, 4.022, 25.172], [8.63, 0.521, 26.554], [7.008, 2.276, 21.7], [4.629, 7.526, 24.979], [3.384, 0.523, 26.564], [6.045, 2.272, 25.453], [2.92, 4.012, 21.341], [1.807, 9.295, 21.667], [1.752, 2.278, 21.71], [9.881, 4.025, 24.968], [0.482, 2.273, 23.278], [9.88, 0.524, 24.972], [4.68, 2.276, 26.93], [5.762, 9.319, 23.272], [4.63, 0.527, 24.976], [0.797, 5.773, 25.454], [10.003, 4.302, 15.357], [0.959, 9.736, 16.347], [8.482, 2.291, 23.096], [9.878, 7.524, 24.969], [1.91, 7.525, 25.174], [0.492, 7.521, 21.32], [9.928, 2.276, 26.928], [7.488, 9.274, 26.978], [7.487, 5.769, 26.983], [6.855, 9.466, 21.607], [6.044, 9.273, 25.456], [3.023, 7.522, 21.298], [8.148, 3.971, 21.244], [2.237, 2.273, 26.989], [9.789, 7.512, 22.917], [9.607, 0.524, 22.793], [5.78, 5.747, 23.229], [2.238, 9.274, 26.988], [0.46, 0.537, 21.333], [3.382, 7.523, 26.565], [7.159, 0.523, 25.162], [4.63, 4.03, 24.978], [1.91, 0.523, 25.175], [3.248, 9.253, 23.102], [0.797, 2.273, 25.457], [5.738, 2.266, 23.303], [6.86, 5.604, 21.529], [0.529, 5.75, 23.289], [9.929, 9.269, 26.928], [8.633, 7.519, 26.555], [9.597, 4.039, 22.784], [7.486, 2.27, 26.977], [4.301, 0.558, 22.878], [4.414, 7.523, 22.83], [0.796, 9.272, 25.457], [1.827, 5.761, 21.67], [7.16, 4.023, 25.163], [5.648, 0.583, 21.325], [8.417, 6.682, 19.866], [2.909, 0.547, 21.342], [7.156, 7.521, 25.17], [3.382, 4.023, 26.564], [9.928, 5.77, 26.925], [8.633, 4.02, 26.553], [3.254, 5.798, 23.119], [2.097, 9.231, 19.246], [4.679, 5.774, 26.94], [8.493, 5.966, 22.688], [2.236, 5.774, 26.985], [4.316, 4.0, 22.881], [0.462, 4.017, 21.331], [8.507, 9.058, 22.68], [4.681, 9.276, 26.934], [6.042, 5.771, 25.461], [4.008, 8.318, 18.3], [3.058, 8.778, 18.761], [3.996, 0.429, 16.531], [10.025, 7.062, 18.245], [8.991, 6.391, 15.382], [4.639, 3.455, 17.332], [7.322, 2.853, 15.691], [2.891, 7.624, 13.7], [8.873, 1.186, 15.243], [1.899, 5.063, 17.115], [8.074, 3.096, 18.698], [6.044, 7.555, 21.335], [3.881, 2.924, 18.033], [8.099, 2.022, 15.441], [8.798, 3.875, 18.255], [5.983, 5.569, 19.129], [1.29, 1.447, 15.723], [1.848, 5.789, 19.313], [7.085, 9.337, 19.22], [9.498, 5.346, 15.353], [6.034, 0.064, 15.484], [8.075, 3.039, 10.357], [6.072, 5.956, 18.028], [9.244, 6.858, 19.062], [3.116, 2.427, 18.752], [2.627, 7.974, 12.629], [5.009, 0.25, 15.985], [8.145, 0.582, 21.298], [1.866, 5.412, 18.208], [6.186, 6.338, 16.948], [1.116, 0.341, 16.021], [5.665, 3.957, 21.353], [3.148, 7.278, 14.782], [7.326, 2.316, 19.14], [7.716, 2.233, 11.192], [7.356, 9.415, 18.116]]}, "structure_after_r2SCAN": {"cell_angstrom": [10.5, 10.5, 32.0], "elements": "Si Si O O Si O Si O Si Si O O O O O O Si O O Si O O Si O O O O O Si O O O O Si O O Si Si O O Si O Si Si O O Si Si O O O O O O Si O O O O O O O Si O O Si O Si Si O O Si O O O Hf Hf O Hf Hf O Hf Hf O O O O O O Hf O O O O O O O O O Hf Hf O O O Hf Hf O O O Hf O O O O Hf O Hf O O Hf Hf O Hf Hf Hf Hf O O O O O Hf O Hf O O O O O Hf O O O Hf O C O O O O O C O O C O C C O O O O O C O O C C O O C O C O C O O O O C", "tags": "101011110001111000100001101100000001100111100011101010011100011000010001112212221112122122111221222121121112122221211122121121211122221121211122111111111111111111111111111111111111", "positions_angstrom": [[0.843, 4.04, 11.739], [3.743, 7.962, 6.051], [9.626, 7.858, 12.596], [6.683, 7.696, 7.946], [9.281, 6.436, 11.839], [1.221, 7.829, 9.373], [6.255, 9.593, 11.915], [2.713, 5.625, 9.106], [7.82, 4.75, 7.104], [2.595, 2.684, 7.38], [5.491, 1.182, 6.217], [2.546, 0.756, 12.434], [5.024, 5.44, 12.401], [5.191, 0.144, 12.642], [6.056, 9.833, 10.305], [7.615, 5.301, 8.622], [2.109, 6.927, 8.36], [10.08, 1.79, 8.217], [6.09, 6.697, 10.334], [6.416, 6.373, 8.83], [4.412, 10.348, 8.179], [3.906, 3.559, 7.699], [4.159, 0.345, 6.643], [7.837, 9.843, 12.275], [5.89, 8.063, 12.407], [9.396, 4.462, 6.94], [4.302, 2.775, 12.508], [4.259, 1.178, 10.438], [6.806, 7.455, 6.334], [1.114, 6.364, 7.228], [6.284, 1.548, 8.714], [2.072, 2.208, 8.816], [2.573, 7.153, 5.199], [4.028, 4.717, 8.82], [5.128, 5.672, 8.167], [0.398, 3.614, 10.213], [10.1, 8.032, 9.468], [6.64, 1.864, 7.148], [7.368, 5.939, 6.078], [2.415, 4.536, 11.914], [0.965, 1.095, 12.127], [10.326, 5.231, 12.232], [9.396, 9.386, 12.025], [9.496, 8.738, 6.406], [3.752, 9.564, 5.751], [1.523, 3.654, 6.707], [4.075, 1.214, 12.044], [0.591, 2.187, 9.424], [4.453, 4.103, 10.247], [0.493, 5.216, 5.011], [7.728, 6.069, 12.23], [6.892, 3.44, 6.871], [0.702, 2.646, 12.61], [9.544, 8.254, 7.967], [1.056, 6.641, 5.636], [9.447, 6.742, 10.238], [9.701, 9.285, 10.424], [0.644, 1.045, 10.547], [3.296, 7.754, 7.615], [2.926, 1.389, 6.49], [8.011, 1.134, 6.751], [10.445, 10.452, 12.715], [4.036, 4.234, 11.804], [10.473, 7.84, 5.454], [5.292, 7.533, 5.718], [9.605, 1.288, 6.723], [10.063, 10.273, 6.341], [5.28, 0.461, 9.409], [0.107, 3.94, 6.003], [7.954, 8.522, 5.864], [10.096, 2.412, 5.614], [6.188, 6.521, 11.921], [3.156, 1.98, 22.769], [0.455, 8.955, 22.945], [1.831, 3.71, 24.796], [8.55, 0.209, 26.178], [6.971, 1.972, 21.311], [4.549, 7.215, 24.603], [3.304, 0.212, 26.188], [5.964, 1.961, 25.078], [2.888, 3.706, 20.936], [1.743, 8.976, 21.333], [1.736, 1.969, 21.33], [9.801, 3.714, 24.592], [0.435, 1.944, 22.93], [9.8, 0.212, 24.596], [4.6, 1.965, 26.554], [5.699, 9.037, 22.928], [4.549, 0.215, 24.6], [0.717, 5.462, 25.078], [9.641, 2.746, 15.151], [1.408, 9.032, 15.823], [8.424, 1.986, 22.774], [9.798, 7.213, 24.593], [1.83, 7.214, 24.798], [0.431, 7.225, 20.982], [9.848, 1.964, 26.552], [7.408, 8.962, 26.602], [7.407, 5.457, 26.607], [6.834, 9.137, 21.179], [5.964, 8.962, 25.08], [2.939, 7.21, 20.906], [8.142, 3.628, 20.862], [2.157, 1.962, 26.613], [9.673, 7.185, 22.515], [9.535, 0.207, 22.419], [5.714, 5.414, 22.862], [2.158, 8.962, 26.612], [0.415, 0.184, 21.003], [3.302, 7.212, 26.19], [7.079, 0.211, 24.786], [4.55, 3.719, 24.602], [1.829, 0.212, 24.8], [3.184, 8.946, 22.74], [0.717, 1.961, 25.081], [5.682, 1.972, 22.922], [6.892, 5.358, 21.059], [0.461, 5.446, 22.93], [9.849, 8.958, 26.552], [8.553, 7.208, 26.179], [9.527, 3.725, 22.396], [7.406, 1.959, 26.601], [4.279, 0.222, 22.465], [4.384, 7.193, 22.423], [0.716, 8.961, 25.081], [1.763, 5.45, 21.302], [7.08, 3.712, 24.788], [5.604, 0.268, 20.936], [8.164, 6.253, 19.645], [2.857, 0.23, 20.945], [7.076, 7.21, 24.794], [3.302, 3.711, 26.189], [9.848, 5.459, 26.549], [8.552, 3.709, 26.177], [3.17, 5.478, 22.752], [1.829, 8.924, 18.835], [4.599, 5.462, 26.564], [8.421, 5.603, 22.407], [2.156, 5.462, 26.609], [4.314, 3.732, 22.441], [0.435, 3.7, 20.994], [8.448, 8.772, 22.363], [4.601, 8.964, 26.558], [5.962, 5.459, 25.085], [3.269, 7.414, 17.712], [2.541, 8.156, 18.255], [4.4, -0.614, 16.346], [9.663, 6.751, 18.025], [8.463, 4.732, 14.964], [4.133, 2.229, 17.538], [7.383, 0.886, 16.218], [3.063, 7.627, 13.179], [9.203, -0.373, 15.511], [1.248, 4.5, 16.824], [7.616, 2.757, 18.324], [5.918, 7.251, 21.052], [3.204, 2.021, 18.135], [8.288, 0.25, 15.861], [8.182, 3.574, 17.738], [5.78, 5.358, 18.612], [1.753, 0.807, 15.497], [1.656, 5.399, 18.932], [7.189, 8.746, 19.124], [9.05, 3.734, 15.028], [6.161, -1.579, 15.101], [8.102, 2.995, 12.413], [5.735, 5.736, 17.516], [8.653, 6.907, 18.628], [2.261, 1.832, 18.745], [2.805, 7.763, 12.056], [5.282, -1.099, 15.726], [8.106, 0.292, 20.971], [1.427, 4.934, 17.874], [5.682, 6.098, 16.423], [1.581, -0.332, 15.642], [5.66, 3.667, 20.918], [3.316, 7.497, 14.306], [7.03, 1.931, 18.921], [7.328, 2.221, 13.005], [7.637, 8.133, 18.046]]}, "run_times": ["melt and quench of 2 cells with the learned potential PET-MAD, 64 runs (180 atoms): 2,877 to 6,051 s each on 4 vCPUs (AMD EPYC, Intel Xeon).", "r²SCAN relaxation, 117 runs (180 atoms): 285 to 1,718 s each on 16 vCPUs (AMD EPYC, Intel Xeon).", "HSE06 single point, 3 runs (180 atoms): 545 to 676 s each on 16 vCPUs (AMD EPYC).", "r²SCAN relaxation, 4 runs (180 atoms): 902 to 1,943 s each on 16 vCPUs (AMD EPYC, Intel Xeon)."]}